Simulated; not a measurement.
{"material": "P6₃/mmc AuSn(0001) on Fd-3m MgCu₂(111)", "family": "joints between two conductors", "design": {"substrate": "MgCu2", "film": "AuSn", "fit": 1}, "method": "One abrupt interface between two stoichiometric slabs in vacuum, at 0 K, with the film strained to the substrate. Indices are on the axes of each space group's standard setting. Each crystal was relaxed beforehand in r²SCAN+rVV10 in VASP. The learned potential PET-MAD ranked its faces and endings, and with D3 chose the arrangement, and but for magnetic metals and some other magnets set the film's thinning and inner displacements and each slab's far face, which DFT holds as they are. r²SCAN+rVV10 in our DFT code (PAW, 480 eV, dipole correction) relaxed up to 6 Å on each side of the interface, and the same atoms of each slab alone, for up to three pairs of endings. The values are those of the pair with the highest work of separation less the cost of its two cuts, which is the potential's less what the bare slabs gain in DFT. That pair's bare film is then compared, by its shape, with a table, made once beforehand, of the substrates that this library's calculations relaxed for the same cut of its face. Here the most like of them lies clearly above the lowest in a cell that tiles this one, of those with no more paired anions. So the film is also started from that lowest slab, strained to fit, and relaxed and run in the same way as the search's. It ends 0.42 J/m² lower, so the work of separation, the film's bare levels and the contact potential are that film's.", "check_against_measurements": {"summary": "The works were compared with published values for 30 pairs. The 6 pairs of solid elements, whose values rest on estimated surface energies, were 0.27 J/m² off (root mean square), but the 24 of a metal on a carbide, nitride or boride, mostly measured as liquid drops and then raised by 28% (the median by which the solid metals' calculated surface energies exceed their liquids' measured surface tensions), were 1.3 J/m² too high on average, and their differences hardly beat predicting none (1.15 against 1.26 J/m²). The work functions of 41 faces, nearly all of elements, were 0.31 eV off, and 0.11 eV too low on average. Works between other compounds, and the distance, are unchecked. About a fifth of the library was added after this comparison: most of its magnets, ordered alloys and semimetals, every crystal of over 24 atoms, and those with Pr, Nd or a noble gas.", "properties": {"work of separation": {"bar": "missed, with an error in a change of 1.18 J/m², against a bar of 0.45 and 1.44 for predicting no change", "least_change_taken_as_resolved": "1.45 J/m²"}, "contact potential": {"bar": "missed, with an error in a change of 0.41 eV, against a bar of 0.30 and 0.82 for predicting no change", "least_change_taken_as_resolved": "0.45 eV"}}}, "warnings": ["Nothing tests how far the two crystals would react in time, or whether this interface could be grown. Other faces, endings or oxygen contents can give very different values."], "caution": "Some of these results are doubtful; see the notes after them.", "substrate": {"formula": "MgCu2", "space_group": "Fd-3m", "lattice_lengths_A": [6.94, 6.94, 6.94], "face": "(111)", "cells_in_the_ending": 1, "outer_planes_before_relaxing": "Cu₃, Mg at 1.5 Å, Cu at 2.0 Å, Mg at 2.5 Å", "on_the_relaxed_bare_face": "each element's outermost atom lies at a depth of 0.0 Å for Cu and 1.3 Å for Mg", "bare_work_function_eV": 4.51}, "film": {"formula": "AuSn", "space_group": "P6_3/mmc", "lattice_lengths_A": [4.334, 4.334, 5.586], "face": "(0001)", "cells_in_the_ending": 1, "outer_planes_before_relaxing": "Au, Sn at 1.4 Å, Au at 2.8 Å", "on_the_relaxed_bare_face": "each element's outermost atom lies at a depth of 0.0 Å for Sn and 1.0 Å for Au", "note": "The lattice lengths are the unstrained crystal's, and the bare levels the strained film's.", "bare_work_function_eV": 3.99}, "fit": "4 cells of AuSn(0001) on 3 of MgCu₂(111), with [2-1-10] along [1-21], in 62.6 Å² and 94 atoms; the film is strained by −1.9% and −1.9% in the plane and +2.3% along its normal", "values": {"work_of_separation_J_per_m2": 2.15, "shortest_distance_across_A": 2.54, "contact_potential_eV": -0.51}, "standard_errors": {"work_of_separation_J_per_m2": 0.04, "shortest_distance_across_A": 0.04, "contact_potential_eV": 0.61}, "definitions": {"work_of_separation_J_per_m2": "The energy to part the interface into two relaxed slabs, with the film still strained.", "shortest_distance_across_A": "The shortest distance between an atom of the substrate and one of the film.", "contact_potential_eV": "The film's work function less the substrate's, on the bare faces that join.", "standard_errors": "Rough allowances for tied endings or joined cells, a field in a slab, charge in r²SCAN's bands or a semimetal's gap on the k-mesh. They aren't statistical, and leave out the method's own error."}, "search": ["the learned potential PET-MAD, with D3's dispersion, relaxed 48 placings of 6 pairs of endings, and has a work of separation of 2.76 J/m² for this one, against its own bare slabs", "MgCu₂ ends, before relaxing and in one cell of its face, in Cu₃, Mg at 1.5 Å, Cu at 2.0 Å, Mg at 2.5 Å", "AuSn ends, before relaxing and in one cell of its face, in Au, Sn at 1.4 Å, Au at 2.8 Å"], "other_endings": ["with MgCu₂ ending in Mg, Cu at 0.5 Å, Mg at 1.0 Å, Cu₃ at 2.5 Å, the search's own cells rank 0.08 J/m² behind in the same DFT, and that pair was taken no further", "with MgCu₂ ending in Mg, Cu₃ at 1.5 Å, the search's own cells rank 0.15 J/m² behind in the same DFT, and that pair was taken no further", "another pair of endings ties with the first, in this ranking or in the potential's alone, so its values could have come first"], "bonding": "shortest distance across 2.54 Å (Au–Cu, the film's atom first); contacts within 1.17 times their covalent radii and 0.7 Å of both atoms' shortest: Au–Cu 33.6 per nm² at 2.54–2.89 Å, Au–Mg 4.8 per nm² at 2.68–2.69 Å, Sn–Cu 4.8 per nm² at 2.93–3.00 Å", "structure": {"cell_A": [[0.0, 8.499, 0.0], [-7.361, -4.25, 0.0], [0.0, 0.0, 38.4]], "symbols": "Mg Cu Mg Cu Cu Cu Mg Cu Mg Cu Cu Cu Mg Cu Mg Cu Cu Cu Mg Cu Mg Cu Cu Cu Mg Cu Mg Cu Cu Cu Mg Cu Mg Cu Cu Cu Mg Cu Mg Cu Cu Cu Mg Cu Mg Cu Cu Cu Mg Cu Mg Cu Cu Cu Sn Au Sn Au Sn Au Sn Au Sn Au Sn Au Sn Au Sn Au Sn Au Sn Au Sn Au Sn Au Sn Au Sn Au Sn Au Sn Au Sn Au Sn Au Sn Au Sn Au", "substrate_atoms": 54, "positions_from_the_learned_potential_A": [[-4.91, -0.0, 6.79], [-4.91, 2.83, 7.2], [-2.46, 1.42, 7.72], [-6.14, 3.54, 9.19], [-3.68, 3.54, 9.2], [-4.91, 1.42, 9.19], [-2.45, 1.42, 10.71], [-4.91, -0.0, 11.18], [-4.91, 2.83, 11.67], [-1.23, 0.71, 13.17], [-3.69, 0.71, 13.17], [-2.45, 2.83, 13.17], [-4.91, 2.84, 14.64], [-2.46, 1.39, 15.16], [-4.91, 0.0, 15.63], [-3.68, 2.14, 17.13], [-6.13, 2.12, 17.13], [-2.41, -0.01, 17.19], [-0.0, -0.0, 6.79], [-0.0, 2.83, 7.2], [-4.91, 5.67, 7.72], [-1.23, 3.54, 9.19], [-6.14, -0.71, 9.2], [-0.0, 1.42, 9.19], [-4.91, 5.67, 10.71], [-0.0, 8.5, 11.18], [-0.0, 2.83, 11.67], [-3.67, 4.96, 13.17], [-6.13, -3.54, 13.16], [-4.91, -1.41, 13.17], [-0.01, 2.83, 14.63], [-4.88, 5.67, 15.15], [-0.0, 0.0, 15.66], [-6.14, -2.12, 17.04], [-1.23, 2.12, 17.07], [-4.92, 4.25, 17.13], [-2.46, 4.25, 6.79], [-2.45, -1.42, 7.2], [-0.0, 5.67, 7.72], [-3.68, -0.71, 9.19], [-1.23, -0.71, 9.2], [-2.46, 5.67, 9.19], [-0.0, 5.67, 10.71], [-2.45, 4.25, 11.18], [-2.45, 7.08, 11.67], [-6.14, 0.71, 13.17], [-1.23, 4.96, 13.17], [-0.0, 7.09, 13.17], [-2.45, -1.41, 14.67], [-0.02, 5.7, 15.15], [-2.46, 4.25, 15.65], [-1.26, 6.34, 17.2], [-3.7, -2.08, 17.19], [-0.01, 4.25, 17.03], [-4.89, -1.34, 31.61], [-7.35, -1.34, 30.32], [-6.12, 0.78, 28.85], [-7.35, -1.34, 27.39], [-4.89, -1.35, 25.96], [-7.35, -1.35, 24.53], [-6.11, 0.85, 23.11], [-7.36, -1.34, 21.86], [-4.85, -1.5, 20.46], [-7.33, -1.36, 19.18], [-4.89, 2.91, 31.61], [-7.35, 2.91, 30.32], [-6.12, -3.47, 28.85], [-7.35, 2.9, 27.39], [-4.89, 2.9, 25.96], [-7.35, 2.9, 24.53], [-6.07, 4.97, 23.09], [-7.2, 3.02, 21.49], [-4.89, 2.87, 19.73], [-7.29, 4.12, 18.36], [-1.21, 0.78, 31.61], [-3.67, 0.78, 30.32], [-2.44, 2.91, 28.85], [-3.67, 0.78, 27.39], [-1.21, 0.78, 25.96], [-3.67, 0.78, 24.53], [-2.51, 2.89, 23.11], [-3.84, 0.86, 21.51], [-1.38, 0.83, 20.43], [-4.83, 0.13, 18.32], [-1.21, 5.03, 31.61], [-3.67, 5.03, 30.32], [-2.44, -1.34, 28.85], [-3.67, 5.03, 27.39], [-1.21, 5.03, 25.96], [-3.67, 5.03, 24.53], [-2.44, -1.35, 23.09], [-3.65, 4.82, 21.48], [-1.1, 5.15, 20.41], [-2.6, 4.25, 18.35]], "relaxed_positions_A": [[-4.91, -0.0, 6.79], [-4.91, 2.83, 7.2], [-2.46, 1.42, 7.72], [-6.14, 3.54, 9.19], [-3.68, 3.54, 9.2], [-4.91, 1.42, 9.19], [-2.45, 1.42, 10.71], [-4.91, -0.0, 11.18], [-4.91, 2.83, 11.67], [-1.23, 0.71, 13.19], [-3.69, 0.71, 13.19], [-2.46, 2.84, 13.19], [-4.91, 2.84, 14.66], [-2.46, 1.4, 15.19], [-4.91, 0.0, 15.68], [-3.67, 2.13, 17.19], [-6.12, 2.12, 17.18], [-2.42, -0.02, 17.22], [-0.0, -0.0, 6.79], [-0.0, 2.83, 7.2], [-4.91, 5.67, 7.72], [-1.23, 3.54, 9.19], [-6.14, -0.71, 9.2], [-0.0, 1.42, 9.19], [-4.91, 5.67, 10.71], [-0.0, 8.5, 11.18], [0.0, 2.83, 11.67], [-3.69, 4.96, 13.19], [-6.14, -3.54, 13.18], [-4.91, -1.41, 13.19], [-0.01, 2.83, 14.66], [-4.88, 5.67, 15.18], [0.02, -0.01, 15.69], [-6.12, -2.12, 17.09], [-1.22, 2.1, 17.12], [-4.91, 4.23, 17.17], [-2.46, 4.25, 6.79], [-2.45, -1.42, 7.2], [-0.0, 5.67, 7.72], [-3.68, -0.71, 9.19], [-1.23, -0.71, 9.2], [-2.46, 5.67, 9.19], [-0.0, 5.67, 10.71], [-2.45, 4.25, 11.18], [-2.45, 7.08, 11.67], [-6.15, 0.72, 13.18], [-1.24, 4.97, 13.19], [-0.01, 7.1, 13.18], [-2.45, -1.42, 14.7], [-0.02, 5.69, 15.18], [-2.46, 4.24, 15.69], [-1.25, 6.34, 17.25], [-3.68, -2.1, 17.23], [-0.01, 4.25, 17.07], [-4.87, -1.35, 31.62], [-7.33, -1.34, 30.33], [-6.1, 0.78, 28.86], [-7.33, -1.35, 27.39], [-4.88, -1.35, 25.96], [-7.33, -1.35, 24.53], [-6.11, 0.84, 23.08], [-7.34, -1.33, 21.88], [-4.83, -1.52, 20.49], [-7.32, -1.38, 19.2], [-4.87, 2.9, 31.62], [-7.33, 2.91, 30.33], [-6.1, -3.47, 28.86], [-7.33, 2.9, 27.39], [-4.88, 2.9, 25.96], [-7.33, 2.9, 24.53], [-6.06, 4.96, 23.08], [-7.15, 3.01, 21.47], [-4.83, 2.83, 19.79], [-7.29, 4.14, 18.38], [-1.19, 0.78, 31.62], [-3.65, 0.78, 30.33], [-2.42, 2.9, 28.86], [-3.65, 0.78, 27.39], [-1.2, 0.78, 25.96], [-3.65, 0.78, 24.53], [-2.5, 2.86, 23.1], [-3.8, 0.81, 21.56], [-1.35, 0.83, 20.47], [-4.86, 0.11, 18.35], [-1.19, 5.03, 31.62], [-3.65, 5.03, 30.33], [-2.42, -1.35, 28.86], [-3.65, 5.03, 27.39], [-1.2, 5.03, 25.96], [-3.65, 5.03, 24.53], [-2.42, -1.4, 23.07], [-3.62, 4.81, 21.5], [-1.07, 5.14, 20.43], [-2.58, 4.25, 18.38]], "largest_force_eV_per_A": 0.011}, "notes_on_the_results": {"warnings": ["The joined cell has rearranged, moving an atom of Au in AuSn by 1.5 Å, and another search could end elsewhere.", "Alone, the slab of AuSn has rearranged, moving an atom of Au by 2.9 Å. Its bare levels are that slab's, and the work is measured against it.", "The joined cell is the search's own, and wasn't started again from the lower bare film, so it may not be the lowest. A lower one would have a higher work, and could have another line-up and dipole.", "The comparison with measurements had each search's own bare slabs and joined cell, so it doesn't test a work that is found this way."]}, "run_times": ["structure search with the learned potential PET-MAD and D3 (94 atoms): 168 s on 16 vCPUs (Intel Xeon).", "r²SCAN+rVV10 relaxation of a slab in our DFT code, 7 runs (40 to 94 atoms): 39 to 251 s each on 16 vCPUs (AMD EPYC, Intel Xeon).", "r²SCAN+rVV10 single point of a slab in our DFT code, 7 runs (40 to 94 atoms): 67 to 357 s each on 16 vCPUs (Intel Xeon).", "r²SCAN+rVV10 relaxation of the film that starts from the table's slab in our DFT code (40 atoms): 61 s on 16 vCPUs (Intel Xeon).", "r²SCAN+rVV10 single point of the film that starts from the table's slab in our DFT code (40 atoms): 153 s on 16 vCPUs (Intel Xeon)."]}